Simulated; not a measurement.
{"formula": "MgCuAs", "space_group": "P4/nmm", "property": "point defect", "of": {"defect": "O on As's site"}, "method": {"name": "HSE06 supercell at one k-point, with the atoms held where r²SCAN left them after a search in PBEsol, and corrected for its size", "program": "VASP 6.6.1, with our DFT code for the band gap and the permittivities, and pydefect 0.10.1 for the correction"}, "notes": ["Only the nearest neighbours are listed, so longer bonds may be left out.", "The remaining notes are on the crystal's structure and ground state.", "A real form can lie above another if it is made at high pressure or temperature. DFT can also misrank two forms, as r²SCAN puts rutile above anatase, and hcp Co above bcc."], "caution": "Some of these results are doubtful; see the notes after them.", "values": {"host_band_gap_eV": 0.23, "stable_charges": null, "transition_levels": [{"charges": "0/-1", "above_valence_band_eV": null, "below_conduction_band_eV": null}]}, "structure": {"origin_choice": 2, "cell": {"a": 3.961, "c": 6.266}, "sites": [["Mg", "2c", 0.25, 0.25, 0.3209], ["Cu", "2a", 0.75, 0.25, 0], ["As", "2c", 0.25, 0.25, 0.7466]], "relaxed_in": "r²SCAN", "starting_structure": "a calculated one from the Materials Project"}, "ground_state": {"method": "r²SCAN", "program": "our DFT code", "energy_above_hull_meV_per_atom": 22, "magnetic_order": "none"}, "notes_on_the_results": {"notes": ["Charges from +1 to −1 were calculated, in a supercell of 48 atoms whose images lie 10.1 Å apart. There, at one mean-value k-point, away from Γ, VASP relaxed ten defect structures with PBEsol, and then, with r²SCAN, the best at each charge that the defect held. A relaxation stops, often at its first step in the second functional, once it is predicted to gain under 4 meV more in the first or 8 meV in the second, and that gain is counted. One that runs out of steps may have up to 50 meV left. The size correction (after Kumagai and Oba) uses a static permittivity of 22 to 26 by axis, from our DFT code's perturbation theory with r²SCAN. That functional gives this crystal a direct gap of only 0.12 eV, so the permittivity is a rough one, from a coarse k-mesh that avoids the points of high symmetry.", "VASP then ran HSE06 on two of the defect's structures and on the perfect cell, with the atoms held. Those are the states that were stable in r²SCAN or might become so, and the hybrid hasn't tested any other charge. The valence-band top is the perfect cell's highest level, moved by r²SCAN's step from its k-point to the true top, and the gap of 0.2 eV is HSE06's by our DFT code.", "As the Fermi level rises through the gap, the defect's charge seems to go from 0 to −1. (0/−1) isn't settled, and came out shallow: no deeper state of its hole was found, and a hydrogen-like model with a calculated band mass of 0.26 free-electron masses binds it by under 0.01 eV. No positive state was found to be stable in the gap.", "Counting from the valence-band top, the study from r²SCAN's energies, in the same gap, has (0/−1) shallow, under 0.01 eV from the valence-band top by a hydrogen-like model. Not all of that study's levels are settled.", "At a charge of −1, it has 4 Mg at 1.92 to 2.04 Å, where As had 4 Cu at 2.54 Å and 5 Mg at 2.67 to 2.83 Å (of which 1 Mg is now 3.46 Å away and 4 Cu are now 3.31 to 3.57 Å away), and lies 1.2 Å off the site, and 2 Mg atoms have moved 1.0 Å towards the defect's site.", "The study in r²SCAN has this doubt. By a count of its electrons it could be a donor, but no run at a positive charge gave a state that is counted. r²SCAN's valence band lies above HSE06's, and may cover a donor level. So any level near that band may be wrong, and a positive charge may be stable.", "The remaining notes are on the crystal's structure and ground state.", "Another structure of this formula, in space group Pnma, lies 7 meV per atom below the crystal.", "In r²SCAN, a gap as narrow as this crystal's is often half the real one, or less."], "on_the_method": {"known_error": "Twenty donors' levels were 0.13 eV from measured ones on average, but the eight deeper than 0.1 eV were 0.3 off and the worst 1.2."}}, "run_times": {"this_property": ["Our DFT code, r²SCAN single point (6 atoms, 96 k-points): 6 s on 4 vCPUs (AMD EPYC).", "Our DFT code, HSE06 single point with band energies, 2 runs (6 atoms, 245 k-points, bands at 5 k-points): 74 s to 1.7 min each on 16 vCPUs (AMD EPYC).", "Our DFT code, r²SCAN single point with band energies (6 atoms, 216 k-points, bands at 4 k-points): 7 s on 4 vCPUs (AMD EPYC).", "Our DFT code, r²SCAN DFPT permittivity and Born charges with their ground state (6 atoms, 108 k-points): 3.4 min on 4 vCPUs (AMD EPYC).", "Our DFT code, r²SCAN DFPT Γ-point phonons with their ground state (6 atoms, 108 k-points): 4.2 min on 4 vCPUs (AMD EPYC).", "pydefect, finite-size charge corrections, 10 runs: 2 to 3 s each on 4 vCPUs (AMD EPYC), summing to 22 s.", "Its runs, timed or not, include those on the perfect crystal, and the semilocal search for the defect's structures."]}}